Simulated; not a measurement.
{"fragment": "Ir(cyclo[C(CHCH3)CHCHCHCH])", "formula": "IrC7H8", "covered_by": "O*, 6 in the cell, or 5.8 a nm²", "face": "Ir(111)", "about": "Part of a network of reactions for the thermal atomic layer deposition of Ir on itself. The slab was cut from the crystal at rev-vdW-DF2's lattice (a = 3.859 Å), and is 11.1 Å thick, with its lowest 67% of atoms held. In rev-vdW-DF2's tests of this slab with Cl, CO and an adatom, a finer k-mesh than the energies' moved an energy of adsorption by up to 0.02 eV (1.0%), a wider cell (where the site was the same) by 0.05 eV (2.3%), and more held layers by 0.06 eV (2.9%), where the percentages are of those energies' mean size.", "method": "Plane-wave PAW DFT in our DFT code. rev-vdW-DF2 made the structures and vibrations, from starts that learned potentials proposed, and r²SCAN+rVV10, optB88-vdW and RPBE are single points on those structures. optB88-vdW is close kin to rev-vdW-DF2, so their agreement shows little. RPBE has no dispersion, so it binds large fragments too weakly, to the slab and to each other. A star marks what is adsorbed. Energies are electronic, with no zero-point energy unless they say so. PET-MAD ran with D3 dispersion. The slab is Ir96, with its lowest 64 atoms held, in a cell of 1.03 nm² by 30 Å, with a dipole correction. Its k-mesh is 2×2 shifted for structures and 3×3 shifted for energies, which are extrapolated from a Gaussian smearing of 0.2 eV. Each energy had a search for lower electronic states. rev-vdW-DF2's also tested for a magnet, and the other methods have spin only where it found one. In a bond or a structure the slab's atoms are marked (s) and the layer's (l), and z is from the slab's highest atom under the layer alone. Atoms count as bonded within 1.22 times the sum of their covalent radii plus 0.1 Å, and hollows of different stacking aren't told apart. Wavenumbers are with the slab held still, so by the reduced mass the stretch of a bond to one of its atoms is too low, by up to about half where that atom is much the lighter. The layer is held still too, so the stretch of a heavy atom's bond to one of its light atoms can be several times too low. The layer's copies are spectators, and whatever the equation names is added to them. Every structure has that same count, which stay whole on the slab but are arranged anew, and its energy is taken against the layer alone, as its own search arranged it, which needn't be the lowest way. What is added can squeeze the spectators into the rest of a small cell, which can cost more than on a wide face at this coverage. Only a metal atom that is added, bare or in a complex, may bond to spectators, and not if one of its ligands is their like. Any other bond to one counts as another species, and so as another step. Whether such a layer would form, or last at a process's temperature, isn't tested here.", "the_layer_alone_in_rev-vdW-DF2": {"copies_by_their_bonds": {"O to 3 Ir": 6}}, "known_errors": ["Against 9 binding energies of H, O and small molecules on Ru, Rh and Ir, derived from measurements, the mean absolute error was 0.33 eV (29% of the mean size) in rev-vdW-DF2, 0.49 (43%) in r²SCAN+rVV10, 0.33 (29%) in optB88-vdW and 0.29 (25%) in RPBE. In rev-vdW-DF2, all of them were too strong. RPBE's error is mostly that of NH₃ and two alkanes, which it binds too weakly or not at all. In rev-vdW-DF2, 7 differences between them of over 0.2 eV (0.61 on average) were 25% off, and 100% had the right sign. So rev-vdW-DF2 missed our pass mark (0.2 eV and 25%, with differences under 50% off and 85% right in sign). Trends between faces are barely tested. No measured case had a halogen, a precursor or a large ligand, or was on Mo or a compound.", "In all 26 whole reactions that were checked against tabulated enthalpies (of metal halides, carbonyls and RuO₄), all four methods put the way from the gaseous precursor to the film too far uphill, by a mean 1.6 to 1.9 eV a molecule (47% to 57% of the mean size). Their spread doesn't show this error, and how it's shared among the steps is unknown.", "That check is of clean faces. Among spectators only two values were checked, water's binding among O on Ru and CO's barrier to burning among O on Rh (with 0.44 of a layer, against the measured 0.5), and the mean absolute error was 0.18 eV (20% of the mean size) in rev-vdW-DF2, 0.33 (37%) in r²SCAN+rVV10, 0.18 (21%) in optB88-vdW and 0.27 (30%) in RPBE. These are too few for a pass.", "A lower arrangement may exist. A fragment that is no step's reactant has seldom had such a start.", "Of 161 random states and tops on covered faces, a search twice as long from another seed found one lower by over 0.1 eV for 29 (18%), by 1.12 eV at most, and only a higher one for 25. It found one for 1 of the 2 that had none.", "In 14 random cases with no spin in the narrower cells, VASP's r²SCAN+rVV10 gave the saddles' heights over their two ends within 0.008 eV of this program's on average (1.0% of their mean size), and 0.04 eV at worst."], "search": "The learned potential PET-MAD relaxed 56 starts, and then 32 changes to the lowest. Some were set aside, as it broke up (1 start). Another learned potential relaxed the lowest again. DFT relaxed 5 of the proposed structures.", "reaction": "Ir(solid) + 7 CH4(g) → Ir(cyclo[C(CHCH3)CHCHCHCH])* + 10 H2(g)", "its_energy_eV": {"covered": {"rev-vdW-DF2": 6.95, "r²SCAN+rVV10": 7.65, "optB88-vdW": 6.85, "RPBE": 8.94, "range": "2.09 eV, 28% of their mean size (0.80 eV without RPBE)", "signs": "agree"}, "clean": {"rev-vdW-DF2": 6.46, "r²SCAN+rVV10": 7.07, "optB88-vdW": 6.43, "RPBE": 8.58}}, "rise_from_the_clean_face_eV": {"rev-vdW-DF2": 0.49, "r²SCAN+rVV10": 0.58, "optB88-vdW": 0.42, "RPBE": 0.35, "range": "0.23 eV, 50% of their mean size (0.16 eV without RPBE)", "signs": "agree"}, "in_rev-vdW-DF2": {"bonded": "Ir to 3 Ir", "bonded_on_the_clean_face": "Ir to 3 Ir; C to 1 Ir", "bonds_to_the_slab_Å": {"Ir1–Ir(s)": [2.55, 2.6, 2.62]}, "own_bonds_Å": {"C2–C6": 1.49, "Ir1–C8": 2.15, "C6–C8": 1.4, "Ir1–C9": 2.21, "C8–C9": 1.47, "Ir1–C11": 2.25, "C9–C11": 1.42, "Ir1–C13": 2.24, "C11–C13": 1.45, "Ir1–C15": 2.19, "C8–C15": 1.47, "C13–C15": 1.42}, "bader_charge_e": 0.53, "bader_charges_e": {"Ir1": 0.29, "C2": 0.03, "C6": -0.02, "C8": -0.08, "C9": -0.09, "C11": -0.06, "C13": -0.06, "C15": -0.09}, "work_function_eV": {"the_layer_alone": 6.13, "with_it": 4.38}, "wavenumbers_cm-1": "47 50 56 83 87 105 134 147 202 237 297 305 430 460 546 606 705 799 805 816 831 871 886 912 957 996 1028 1039 1050 1095 1180 1257 1300 1343 1353 1373 1402 1404 1419 1509 2912 2966 3032 3067 3128 3136 3144 3157", "to_the_nearest_spectators_Å": ["H14–O(l) 2.52", "H12–O(l) 2.56", "H7–O(l) 2.60"], "structure_Å": "Ir1 0.00 0.00 1.94; C2 -1.14 -2.96 3.54; H3 -2.09 -2.42 3.55; H4 -1.10 -3.62 4.42; H5 -1.11 -3.61 2.66; C6 0.05 -2.06 3.55; H7 1.02 -2.53 3.39; C8 0.05 -0.72 3.97; C9 -1.12 0.15 3.84; H10 -2.16 -0.15 3.91; C11 -0.66 1.46 3.52; H12 -1.30 2.32 3.30; C13 0.78 1.45 3.47; H14 1.42 2.29 3.21; C15 1.23 0.13 3.75; H16 2.26 -0.22 3.74; Ir(s) -1.38 -0.89 -0.10; Ir(s) 1.36 -0.88 -0.10; Ir(s) 0.01 1.47 -0.14; O(l) 2.77 3.09 1.24; O(l) -2.66 3.02 1.24; O(l) 1.37 -3.96 1.25"}, "run_times": ["a search for a fragment's layers with the learned potential PET-MAD (114 atoms): 1,346 s on 16 vCPUs (AMD EPYC).", "anneals by molecular dynamics, and relaxations with a learned potential, and not DFT (102 atoms): 136 s on one shared H100.", "relaxations with a learned potential, and not DFT, 2 runs (102 to 118 atoms): 1 to 2 s each on one shared H100.", "rev-vdW-DF2 relaxation of a slab in our DFT code, 9 runs (102 to 118 atoms): 75 to 849 s each on 16 vCPUs (AMD EPYC, Intel Xeon).", "rev-vdW-DF2 single point on a slab in our DFT code, with a search for lower electronic states, 4 runs (102 to 118 atoms): 47 to 834 s each on 16 vCPUs (AMD EPYC, Intel Xeon).", "a search for a fragment's poses with the learned potential PET-MAD (112 atoms): 1,034 s on 16 vCPUs (AMD EPYC).", "a search for a fragment's poses among spectators with the learned potential PET-MAD (118 atoms): 526 s on 16 vCPUs (Intel Xeon).", "r²SCAN+rVV10 single point on a slab in our DFT code, with a search for lower electronic states, 2 runs (102 to 118 atoms): 536 to 556 s each on 16 vCPUs (AMD EPYC, Intel Xeon).", "optB88-vdW single point on a slab in our DFT code, with a search for lower electronic states, 2 runs (102 to 118 atoms): 97 to 336 s each on 16 vCPUs (AMD EPYC, Intel Xeon).", "RPBE single point on a slab in our DFT code, with a search for lower electronic states, 2 runs (102 to 118 atoms): 74 to 108 s each on 16 vCPUs (AMD EPYC, Intel Xeon).", "rev-vdW-DF2 force constants of an adsorbate by finite differences in our DFT code, 3 runs (118 atoms): 1,490 to 1,986 s each on 16 vCPUs (AMD EPYC, Intel Xeon)."]}